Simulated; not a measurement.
{"formula": "CaAg2HfF8", "space_group": "Pmmm", "property": "phonon spectrum", "method": {"name": "harmonic phonons by finite displacements in r²SCAN", "program": "Our DFT code for the forces and phonopy 4.13 for the interpolation, with our own scripts for the force constants and sums", "known_error": "In our tests of r²SCAN, 11 of 136 crystals with a measured structure had an imaginary mode, and in 7 crystals whose lowest mode was at 20i to 73i cm⁻¹, VASP's lay within 9 cm⁻¹ of it."}, "notes": ["The force constants are from frozen waves at 8 distinct wavevectors, on a superlattice that is at least 7 Å across.", "The LO–TO splitting is from Born charges and ε∞ found by perturbation theory in our DFT code with r²SCAN.", "The zone's boundary is listed only where a wave doubles the cell.", "The dispersion's lines are in the reciprocal axes of the conventional cell, and run from Γ up to the wave that doubles the primitive cell. A point with * is interpolated, which is least sure for the lowest branches, and can make a real mode imaginary. At ζ = 0 the longitudinal modes have their shift for that direction. On a superlattice under 10 Å across, a low mode with * can be off by half or more, as one was in our test of HfVGe.", "A negative frequency is an imaginary one.", "Wavevectors q are in the reciprocal axes of the conventional cell.", "The values leave out spin–orbit coupling.", "The remaining notes are on the crystal's structure and ground state.", "r²SCAN puts Cu's and Ag's filled d levels too high, so such a compound's gap is typically 1 to 2 eV too narrow, and can close."], "caution": "Some of these results are doubtful; see the notes after them.", "structure": {"cell": {"a": 3.716, "b": 5.876, "c": 7.596}, "sites": [["Ag", "2q", 0, 0, 0.2355], ["Ca", "1f", 0.5, 0.5, 0], ["Hf", "1h", 0.5, 0.5, 0.5], ["F", "2m", 0, 0.2725, 0], ["F", "2n", 0, 0.3044, 0.5], ["F", "4v", 0.5, 0.2898, 0.2826]], "relaxed_in": "r²SCAN", "starting_structure": "a calculated one from the Alexandria database"}, "values": {"has_imaginary_modes": true, "most_imaginary_frequency_cm-1": -117, "most_imaginary_at": "q = (1/2, 0, 0)", "highest_frequency_cm-1": 551, "optical_frequencies_at_gamma_cm-1": [26, 61, 66, 68, 81, 91, 92, 94, 126, 131, 169, 172, 179, 192, 221, 225, 247, 252, 265, 274, 277, 308, 311, 312, 337, 367, 374, 395, 415, 418, 453, 454, 524], "frequencies_at_zone_boundary_cm-1": {"q = (1/2, 0, 0)": [-117, -43, 44, 54, 67, 78, 80, 90, 100, 100, 105, 132, 134, 184, 190, 199, 203, 213, 233, 259, 264, 271, 277, 292, 293, 312, 343, 346, 367, 390, 401, 403, 409, 419, 447, 551], "q = (1/2, 1/2, 0)": [-115, -32, 25, 63, 78, 88, 88, 93, 95, 101, 103, 140, 158, 186, 195, 197, 230, 231, 235, 251, 267, 279, 290, 302, 306, 315, 328, 342, 355, 381, 391, 405, 409, 413, 438, 549], "q = (1/2, 0, 1/2)": [-99, 32, 58, 60, 67, 73, 80, 92, 101, 121, 122, 144, 146, 163, 177, 180, 195, 214, 225, 256, 260, 279, 282, 284, 284, 333, 339, 343, 348, 396, 402, 404, 408, 432, 446, 551], "q = (1/2, 1/2, 1/2)": [-91, 8, 61, 61, 66, 85, 87, 93, 105, 126, 140, 143, 161, 170, 173, 181, 209, 218, 254, 258, 261, 279, 283, 304, 311, 314, 320, 340, 352, 380, 390, 410, 414, 417, 438, 549], "q = (0, 0, 1/2)": [8, 36, 49, 51, 59, 66, 67, 77, 101, 105, 107, 123, 138, 158, 173, 179, 196, 210, 223, 267, 271, 272, 279, 307, 309, 314, 332, 349, 369, 372, 395, 415, 418, 454, 503, 525], "q = (0, 1/2, 0)": [13, 40, 43, 53, 55, 60, 65, 83, 88, 102, 116, 127, 148, 158, 172, 180, 210, 218, 235, 264, 269, 282, 285, 297, 307, 307, 309, 321, 365, 392, 417, 421, 435, 451, 483, 522], "q = (0, 1/2, 1/2)": [18, 49, 54, 59, 60, 70, 83, 96, 98, 107, 110, 115, 144, 157, 172, 183, 219, 222, 245, 251, 264, 277, 286, 302, 307, 311, 316, 337, 365, 392, 417, 430, 432, 450, 455, 524]}, "dispersion_cm-1": {"(ζ, 0, 0)": {"ζ = 0": [0, 0, 0, 26, 61, 68, 69, 81, 92, 94, 104, 126, 131, 173, 179, 192, 221, 225, 247, 252, 264, 265, 274, 277, 308, 312, 337, 367, 368, 374, 415, 419, 444, 453, 454, 524], "ζ = 1/4*": [24, 33, 49, 59, 62, 68, 81, 87, 88, 96, 136, 145, 163, 165, 166, 196, 197, 206, 223, 239, 244, 250, 288, 306, 308, 314, 340, 352, 374, 378, 411, 413, 417, 436, 457, 538], "ζ = 1/2": [-117, -43, 44, 54, 67, 78, 80, 90, 100, 100, 105, 132, 134, 184, 190, 199, 203, 213, 233, 259, 264, 271, 277, 292, 293, 312, 343, 346, 367, 390, 401, 403, 409, 419, 447, 551]}, "(0, ζ, 0)": {"ζ = 0": [0, 0, 0, 26, 61, 66, 68, 81, 91, 94, 97, 126, 131, 169, 179, 190, 192, 221, 225, 247, 252, 265, 274, 306, 308, 311, 312, 337, 367, 395, 415, 419, 453, 454, 483, 524], "ζ = 1/4*": [24, 24, 25, 60, 62, 64, 67, 73, 83, 87, 121, 121, 138, 165, 180, 182, 201, 220, 227, 264, 265, 267, 270, 305, 306, 310, 310, 331, 366, 394, 416, 419, 445, 453, 483, 523], "ζ = 1/2": [13, 40, 43, 53, 55, 60, 65, 83, 88, 102, 116, 127, 148, 158, 172, 180, 210, 218, 235, 264, 269, 282, 285, 297, 307, 307, 309, 321, 365, 392, 417, 421, 435, 451, 483, 522]}, "(0, 0, ζ)": {"ζ = 0": [0, 0, 0, 26, 61, 66, 68, 83, 91, 92, 94, 126, 131, 169, 173, 192, 196, 221, 247, 252, 265, 274, 277, 308, 311, 312, 331, 349, 367, 374, 395, 415, 419, 454, 504, 524], "ζ = 1/4*": [11, 26, 32, 44, 60, 64, 67, 83, 96, 96, 98, 127, 134, 164, 172, 189, 193, 216, 233, 262, 268, 273, 279, 308, 310, 312, 331, 349, 368, 373, 395, 415, 418, 454, 503, 524], "ζ = 1/2": [8, 36, 49, 51, 59, 66, 67, 77, 101, 105, 107, 123, 138, 158, 173, 179, 196, 210, 223, 267, 271, 272, 279, 307, 309, 314, 332, 349, 369, 372, 395, 415, 418, 454, 503, 525]}}, "density_of_states": {"bin_width_cm-1": 40, "percent_of_modes": [3, 13, 12, 7, 10, 7, 9, 10, 8, 6, 8, 4, 0, 3], "percent_imaginary": 1.6}, "mean_frequency_cm-1": null, "zero_point_energy_meV_per_atom": null, "vibrational_entropy_J_per_K_mol_atoms": null, "isochoric_heat_capacity_J_per_K_mol_atoms": null}, "ground_state": {"method": "r²SCAN", "program": "our DFT code", "energy_above_hull_meV_per_atom": 66, "magnetic_order": "none"}, "notes_on_the_results": {"notes": ["There are imaginary modes at 4 of the 8 wavevectors that were calculated. The lowest calculated mode is 117i cm⁻¹ at q = (1/2, 0, 0). It has 100% of its kinetic energy on F. F moves furthest. So the crystal would distort at 0 K, unless zero-point motion prevents it. Heat can make such a structure stable, which harmonic phonons can't show.", "The optical frequencies at Γ are without the shift of the longitudinal modes, which takes none above the highest.", "The sums over the modes don't count as values, since they need every mode to be real. With every imaginary mode, which is 1.6% of all, taken as a real one of the same size, the sums over the zone give a mean frequency of 233 cm⁻¹, a zero-point energy of 43.3 meV per atom, and at 298 K an entropy of 29.5 and a heat capacity of 21.9 J/(K·mol of atoms). The lowest gap in the spectrum runs from 504 to 522 cm⁻¹."]}, "run_times": {"this_property": ["Our DFT code, r²SCAN single point, 15 runs (12 atoms, 96 k-points): 14 to 31 s each on 4 vCPUs, summing to 5.3 min.", "Our DFT code, r²SCAN single point, 42 runs (24 atoms, 48 k-points): 7 to 33 s each on 16 vCPUs, summing to 11 min.", "Our DFT code, r²SCAN DFPT permittivity and Born charges with their ground state (12 atoms, 48 k-points, further k-points of its own for the field's response): 23 s on 16 vCPUs (Intel Xeon).", "phonopy, phonon spectrum and thermal properties from given force constants (12 atoms): 3 s on 4 vCPUs (AMD EPYC).", "phonopy, phonon density of states from given force constants (12 atoms): 2 s on 4 vCPUs (AMD EPYC).", "phonopy, phonon dispersion from given force constants (12 atoms): 2 s on 4 vCPUs (AMD EPYC).", "Together these used 3.3 vCPU-hours."]}}